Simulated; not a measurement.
{"film": "amorphous Nb₂O₅", "gas": "O₂", "method": "Plane-wave PAW DFT in VASP 6.6.1, at Γ, in fixed periodic cells with one neutral molecule or atom of the gas. The learned potential PET-MAD-S 1.6, with D3, proposed the sites and paths, and chose the optimiser's steps. It knows no spin, so it was shown N₂ in place of O₂. The search can therefore miss places where O₂ takes an electron from the film or reacts with it. Any structure here was then relaxed on r²SCAN+rVV10's own forces, with a cutoff of 400 eV and VASP's standard PAW datasets for most non-metals. Those settings also gave the vibrations, and leave multiple bonds such as N₂'s about 1% too long. Energies are single points at those structures, with more accurate datasets and a cutoff of 600 eV, in r²SCAN+rVV10, rev-vdW-DF2, PBE0-D3(BJ) and r²SCAN. The last lacks long-range dispersion, and any of them may prefer another site or path than the first's. O₂ is held in its triplet. Energies have no zero-point or thermal term, unless they say so.", "cells": "The film is modelled by 6 periodic cells, with no surface, which were chosen from 8 for a low energy and a wide gap. First the learned potential PET-MAD-S 1.6 quenched them from the melt at a median of about 60 K/ps, with springs to keep hot anions from pairing. r²SCAN, in an earlier build of our DFT code, then aged each by keeping whichever of over 100 local disturbances lowered it, and r²SCAN+rVV10 relaxed it to zero stress. This case tried 5 of them, with their atoms relaxed again in VASP.", "check_against_measurements": "This case has no verdict of its own. r²SCAN+rVV10's medians, with zero-point energy, were compared with measurements by marks that were set beforehand. For He, Ne, H₂, O₂, Ar and N₂ in plain, melt-quenched amorphous SiO₂ they're 0.07 eV from silica glass's heats of solution on average, and five bind too strongly. That passes the mark of 0.1 eV, but is 64% of their mean size, so it shows little more than that they're small. SiO₂ of ordinary density that was built by bond switching does the same.", "known_errors": "These are in r²SCAN+rVV10, with percentages of the values' mean size. A case's cells scatter by 0.12 eV (33%) on average, as a standard deviation, so a median of five is itself rough. In cells of 22 films, nearly all of light elements, eight k-points, relaxing at the final settings, or single points in a second code (our DFT code) each moved the value by at most 0.006 eV (under 2%) on average, as did eight copies of the cell with one molecule, in the learned potential. A harder search from another seed found a site more than 0.05 eV lower in 1 of 30 cells, by 0.38 eV (57% of that one).", "film_alone": {"atoms_in_a_cell": {"Nb": 30, "O": 75}, "density_g_per_cm3": 4.39, "median_gap_at_Γ_eV": {"r²SCAN+rVV10": 3.18, "rev-vdW-DF2": 2.82, "PBE0-D3(BJ)": 4.95, "r²SCAN": 3.19}}, "definitions": "A cell's energy of solution is that of moving one molecule or atom from the vacuum to the lowest site found in that cell, and is negative where it binds. The gas has to stay whole, with no new covalent bond, though it may bind to a metal's ion, and H₂O, NH₃, HF and H₂ to any cation. The potential relaxed it from dozens of starts in each cell, and r²SCAN+rVV10 from the lowest few of those. A real film also has rare sites that cells so small lack, which could hold the first of a gas more tightly. The gas's vibrations are harmonic, with the film held. One whose force constant is negative or under 0.05 eV/Å² is listed as soft, and is raised to that wherever it's used. The film's strain energy is that of its atoms as they stand, with the gas taken away, minus the relaxed film's. Two of the film's atoms count as bonded up to 0.33 Å beyond their covalent radii's sum, but not a metal to a metal, Si or Ge, nor two cations that only share an edge. A bond is listed as broken or made only if their distance also changes by more than 0.5 Å.", "cells_with_a_value": 5, "free_gas_in_r²SCAN+rVV10": {"bonds_Å": [1.224], "wavenumbers_per_cm": [1640]}, "median_energy_of_solution_eV": {"r²SCAN+rVV10": -0.16, "rev-vdW-DF2": -0.01, "PBE0-D3(BJ)": 0.02, "r²SCAN": 0.13}, "methods_with_dispersion_agree": {"on_the_sign": false, "spread_eV": 0.18, "as_a_percent_of_r²SCAN+rVV10's": 112}, "r²SCAN+rVV10's_median_with_the_gas's_zero-point_energy_eV": -0.12, "by_cell": {"cell 1": {"energy_above_the_free_gas_eV": {"r²SCAN+rVV10": -0.13, "rev-vdW-DF2": 0.04, "PBE0-D3(BJ)": 0.09, "r²SCAN": 0.19}, "r²SCAN+rVV10": {"zero-point_energy_above_the_free_gas's_eV": 0.04, "gas's_wavenumbers_per_cm": [100, 110, 130, 160, 200, 1610], "gas's_bonds_Å": [1.225], "nearest_contacts_Å": "O···O 2.68, O···O 2.69, O···O 2.69, O···O 2.72, O···O 2.80, O···O 2.85", "gas's_Bader_charge": -0.04, "gas's_share_of_its_free_spin": 0.98, "from_its_centre_to_the_untouched_film's_nearest_atom_Å": 2.68, "film's_largest_move_Å": "O 0.16", "film's_strain_energy_eV": 0.05, "film's_bonds_changed": "none", "gas's_atoms_from_its_centre_Å": "O 0.20 0.32 0.48; O -0.20 -0.32 -0.48", "film's_atoms_within_4_Å_of_that_centre": "O -1.89 1.66 -1.30; O 1.16 -2.58 0.07; O -2.80 -0.36 0.74; O 2.95 -0.38 -0.51; O 1.02 1.71 -2.29; O 0.09 -1.58 2.60; O -1.39 1.10 2.50; O 2.32 1.97 0.60; O -0.08 3.24 0.01; Nb -0.95 1.29 -2.89; O -0.88 -0.56 -3.18; O -1.55 -2.87 0.88; Nb 2.40 -2.08 -1.24; Nb 1.59 2.91 -0.86; O 1.39 -1.62 -2.68; Nb 0.08 -3.21 1.52; O -2.29 -2.30 -1.51; Nb -0.58 -0.38 3.81; Nb -3.14 0.60 2.29; Nb -3.36 -2.04 0.01"}}, "cell 2": {"energy_above_the_free_gas_eV": {"r²SCAN+rVV10": -0.12, "rev-vdW-DF2": 0.04, "PBE0-D3(BJ)": 0.11, "r²SCAN": 0.2}, "r²SCAN+rVV10": {"zero-point_energy_above_the_free_gas's_eV": 0.04, "gas's_wavenumbers_per_cm": [90, 100, 150, 170, 180, 1600], "gas's_bonds_Å": [1.226], "nearest_contacts_Å": "O···O 2.67, O···O 2.69, O···O 2.76, O···O 2.80, O···O 2.80, O···O 2.81", "gas's_Bader_charge": -0.06, "gas's_share_of_its_free_spin": 0.97, "from_its_centre_to_the_untouched_film's_nearest_atom_Å": 1.17, "film's_largest_move_Å": "O 2.61", "film's_strain_energy_eV": 0.06, "film's_bonds_changed": {"broken": {"Nb–O": 3}, "made": {"Nb–O": 5}}, "gas's_atoms_from_its_centre_Å": "O -0.40 -0.09 -0.46; O 0.40 0.09 0.46", "film's_atoms_within_4_Å_of_that_centre": "O -1.64 -0.73 2.21; O -2.06 1.97 0.42; O 0.90 0.28 -2.78; O 0.06 2.49 -1.59; O -2.12 -2.14 -0.45; O 2.50 -1.30 -1.25; O 0.24 -2.73 -1.46; O 2.63 1.66 -0.16; O 2.84 -0.35 1.66; Nb 3.33 -0.05 -0.14; Nb 1.22 -1.51 -2.72; O 1.37 2.34 2.02; O 1.02 -2.40 2.18; Nb -2.49 1.16 2.02; Nb -0.04 -1.32 3.19; Nb -1.16 3.48 -0.59; O 0.91 0.16 3.67; O -1.12 1.78 3.15; Nb -3.18 -2.00 1.03; O -3.75 -0.11 1.08; Nb -1.69 -2.81 -2.24"}}, "cell 3": {"energy_above_the_free_gas_eV": {"r²SCAN+rVV10": -0.16, "rev-vdW-DF2": -0.01, "PBE0-D3(BJ)": 0.02, "r²SCAN": 0.13}, "r²SCAN+rVV10": {"zero-point_energy_above_the_free_gas's_eV": 0.04, "gas's_wavenumbers_per_cm": [50, 120, 140, 190, 220, 1620], "gas's_bonds_Å": [1.223], "nearest_contacts_Å": "O···O 2.69, O···O 2.72, O···O 2.77, O···O 2.78, O···Nb 2.80, O···O 2.88", "gas's_Bader_charge": -0.04, "gas's_share_of_its_free_spin": 0.97, "from_its_centre_to_the_untouched_film's_nearest_atom_Å": 2.36, "film's_largest_move_Å": "O 0.27", "film's_strain_energy_eV": 0.09, "film's_bonds_changed": "none", "gas's_atoms_from_its_centre_Å": "O 0.14 0.49 -0.34; O -0.14 -0.49 0.34", "film's_atoms_within_4_Å_of_that_centre": "O 2.23 0.35 1.34; O -2.49 1.26 0.15; O 1.22 -1.73 -2.07; O -0.64 0.03 -2.91; O -1.73 -2.11 -1.24; Nb 1.82 -1.31 2.17; O 0.32 -0.81 3.17; O 2.42 -2.22 0.50; O -0.85 2.87 1.51; O -2.84 -1.41 1.12; Nb -0.65 -2.09 -2.79; Nb -1.78 3.09 -0.26; O -1.49 2.56 -2.03; O 1.67 3.29 0.06; O -2.21 0.83 2.87; Nb 2.97 2.10 0.96; Nb -3.51 0.44 1.44; Nb 2.91 -2.26 -1.52"}}, "cell 4": {"energy_above_the_free_gas_eV": {"r²SCAN+rVV10": -0.31, "rev-vdW-DF2": -0.21, "PBE0-D3(BJ)": -0.17, "r²SCAN": -0.05}, "r²SCAN+rVV10": {"zero-point_energy_above_the_free_gas's_eV": 0.03, "gas's_wavenumbers_per_cm": [60, 80, 100, 110, 140, 1630], "gas's_bonds_Å": [1.224], "nearest_contacts_Å": "O···O 2.92, O···O 2.94, O···O 2.95, O···O 2.96, O···O 2.96, O···O 3.00", "gas's_Bader_charge": -0.03, "gas's_share_of_its_free_spin": 0.99, "from_its_centre_to_the_untouched_film's_nearest_atom_Å": 2.87, "film's_largest_move_Å": "O 0.06", "film's_strain_energy_eV": 0.01, "film's_bonds_changed": "none", "gas's_atoms_from_its_centre_Å": "O 0.51 0.33 0.09; O -0.51 -0.33 -0.09", "film's_atoms_within_4_Å_of_that_centre": "O 0.92 -1.95 1.93; O -0.41 0.86 -2.78; O 1.36 -1.16 -2.46; O -1.69 1.63 1.95; O -1.78 -1.34 2.33; O 0.74 2.71 1.84; O -3.36 0.46 0.06; Nb -2.88 0.22 1.84; O 2.59 1.34 -1.81; O -0.56 -3.06 -1.60; Nb 1.63 0.61 -3.27; O -3.08 -1.47 -1.69; O 0.84 3.59 -0.97; Nb -0.53 -2.59 2.97; O -0.18 0.80 3.91"}}, "cell 5": {"energy_above_the_free_gas_eV": {"r²SCAN+rVV10": -0.4, "rev-vdW-DF2": -0.3, "PBE0-D3(BJ)": -0.25, "r²SCAN": -0.15}, "r²SCAN+rVV10": {"zero-point_energy_above_the_free_gas's_eV": 0.03, "gas's_wavenumbers_per_cm": [50, 80, 100, 110, 160, 1630], "gas's_bonds_Å": [1.223], "nearest_contacts_Å": "O···Nb 2.82, O···O 2.89, O···O 2.90, O···O 2.99, O···O 2.99, O···O 3.01", "gas's_Bader_charge": -0.01, "gas's_share_of_its_free_spin": 0.98, "from_its_centre_to_the_untouched_film's_nearest_atom_Å": 2.83, "film's_largest_move_Å": "O 0.07", "film's_strain_energy_eV": 0.02, "film's_bonds_changed": "none", "gas's_atoms_from_its_centre_Å": "O 0.45 -0.41 0.01; O -0.45 0.41 -0.01", "film's_atoms_within_4_Å_of_that_centre": "O 1.96 1.74 1.23; O -0.54 -1.42 2.54; O 0.82 0.23 -2.89; O -2.44 -1.84 0.01; Nb 0.95 -2.46 1.88; O -1.67 -1.05 -2.66; O -0.24 -3.27 0.63; O 2.63 -2.10 1.19; Nb -3.17 -0.93 -1.43; O -3.22 -0.23 2.16; O -3.11 1.01 -2.15; O -0.43 2.88 -2.61; O -2.81 2.53 1.24"}}}, "notes_on_the_results": {"doubts": ["At cell 2's lowest site, the film has settled 0.66 eV below its first form, even with the gas taken out, so that energy counts from the settled film."]}, "run_times": ["r²SCAN+rVV10 relaxation and vibrations of the free gas, in VASP (2 atoms): 442 s on 16 vCPUs (AMD EPYC).", "single points in r²SCAN+rVV10, then rev-vdW-DF2, then r²SCAN, then PBE0-D3(BJ), in VASP, 17 runs (2 to 107 atoms): 340 to 12,341 s each on 16 vCPUs (AMD EPYC, Intel Xeon).", "r²SCAN+rVV10 relaxation of the film alone, in VASP, 10 runs (105 atoms): 845 to 1,880 s each on 16 vCPUs (AMD EPYC, Intel Xeon).", "the search for sites and paths with the learned potential PET-MAD-S 1.6, 5 runs (107 atoms): 3,022 to 12,019 s each on 16 vCPUs (AMD EPYC).", "r²SCAN+rVV10 relaxation of the gas at a site, in VASP, 16 runs (107 atoms): 965 to 3,041 s each on 16 vCPUs (AMD EPYC, Intel Xeon).", "r²SCAN+rVV10 search for the saddle at a top, in VASP, 22 runs (107 atoms): 1,369 to 8,571 s each on 16 vCPUs (AMD EPYC, Intel Xeon).", "r²SCAN+rVV10 relaxations from both sides of the highest top, in VASP, 5 runs (107 atoms): 2,132 to 10,421 s each on 16 vCPUs (AMD EPYC, Intel Xeon).", "single points in r²SCAN+rVV10, in VASP, 10 runs (105 atoms): 493 to 1,398 s each on 16 vCPUs (AMD EPYC, Intel Xeon).", "r²SCAN+rVV10 vibrations of the gas in the held film, in VASP, 10 runs (107 atoms): 2,055 to 5,980 s each on 16 vCPUs (AMD EPYC, Intel Xeon)."]}